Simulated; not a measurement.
{"step": "Ta(NH3)Br* → TaBr* + NH3*", "face": "ε-TaN(10-11)", "about": "Part of a network of reactions for the thermal atomic layer deposition of TaN on itself. The slab was cut from the crystal at rev-vdW-DF2's lattice (a = 5.210, c = 2.913 Å), and is 9.2 Å thick, with its lowest 58% of atoms held and N outermost. In rev-vdW-DF2 it had the lowest surface energy of 12 endings with the film's own formula, of 4 low-index faces that aren't polar, each in its smallest cell. In rev-vdW-DF2's tests of this slab with Cl, CO and an adatom, a finer k-mesh than the energies' moved an energy of adsorption by up to 0.02 eV (0.7%), a wider cell (where the site was the same) by 0.006 eV (0.3%), and more held layers by 0.03 eV (1.1%), where the percentages are of those energies' mean size. Vibrations are taken on a rigid slab, so by the reduced mass the stretch of a bond to one of its N, other than H's, can be a quarter or more too low. The film is taken to be this form of the crystal, though it may grow in another, or be amorphous.", "method": "Plane-wave PAW DFT in our DFT code. rev-vdW-DF2 made the structures and vibrations, from starts that learned potentials proposed, and r²SCAN+rVV10, optB88-vdW and RPBE are single points on those structures. optB88-vdW is close kin to rev-vdW-DF2, so their agreement shows little, and RPBE has no dispersion, so it binds large fragments too weakly. A star marks what is adsorbed. Each fragment is alone in its cell on a clean face, where a film that grows is crowded and rough. Energies are electronic, with no zero-point energy unless they say so. The slab is Ta48N48, with its lowest 56 atoms held, in a cell of 1.12 nm² by 25 Å, with a dipole correction. Its k-mesh is 2×2 shifted for structures and 3×3 shifted for energies, which are extrapolated from a Gaussian smearing of 0.2 eV. Each energy had a search for lower electronic states. rev-vdW-DF2's also tested for a magnet, and the other methods have spin only where it found one. Wavenumbers are with the slab held still, so by the reduced mass the stretch of a bond to one of its atoms is too low, by up to about half where that atom is much the lighter. Reactants and products are each at their lowest found, and apart, from runs that aren't among those timed here. Atoms count as bonded within 1.22 times the sum of their covalent radii plus 0.1 Å, and hollows of different stacking aren't told apart.", "search": "The learned potential PET-MAD began 18 scans and 40 guesses with the bonds half made, and refined the lowest, which it also tried at 24 other places. Another learned potential climbed from 32 copies of the lowest tops. DFT tried 2 of the lowest paths, and a lower one may exist. Moves between sites and conformers are taken to be faster than the step. One calculator jumped between all these structures, which is the likely cause of any warning on its trajectory's energy.", "known_errors": ["Against 15 barriers of small molecules on Ru, Rh, Ir and NiAl, derived from measurements (three are those of functionals that match molecular beams, one of them RPBE), the mean absolute error was 0.41 eV (46% of the mean size) in rev-vdW-DF2, 0.50 (55%) in r²SCAN+rVV10, 0.35 (39%) in optB88-vdW and 0.16 (18%) in RPBE. On average rev-vdW-DF2 put the 7 from the gas 0.56 eV (77%) too low, the 5 splittings on the surface 0.29 eV (31%) too low and the 3 recombinations 0.28 eV (22%) too high. In rev-vdW-DF2, 29 differences between them of over 0.2 eV (0.87 on average) were 58% off, and 86% had the right sign. So rev-vdW-DF2 missed our pass mark (0.2 eV and 25%, with differences under 50% off and 85% right in sign). RPBE met it. Trends between faces are barely tested. No measured case had a halogen, a precursor or a large ligand, or was on Mo or a silicide.", "In all 26 whole reactions that were checked against tabulated enthalpies (of metal halides, carbonyls and RuO₄), all four methods put the way from the gaseous precursor to the film too far uphill, by a mean 1.6 to 1.9 eV a molecule (47% to 57% of the mean size). Their spread doesn't show this error, and how it's shared among the steps is unknown.", "A random 162 steps were searched again on PET-MAD alone, about three times as hard and from another seed. In rev-vdW-DF2 its top was over 0.1 eV lower (about 14% of a typical barrier) in 24, and that much higher in 11. Only 10 of the lower ones were converged saddles that lead to the products, and those were at most 0.5 eV lower.", "As a test of the program alone, VASP made r²SCAN+rVV10 single points on the same structures for 1099 steps of smaller fragments without spin. Its barriers differed from our DFT code's by a mean 0.004 eV (0.6% of their mean size), and by at most 0.03."], "outcome": "The top is a saddle that was converged on DFT's forces, with a negative curvature along its mode. DFT relaxations from its two sides gave the structures before and after it. Those could stop at 0.05 eV/Å, so either may be a shelf and no true minimum. The saddle's mode hardly changes the reacting Ta–N distance, so it's mainly another motion, such as a turn, a slide or an approach to the slab.", "top_above_the_reactants_eV": {"rev-vdW-DF2": 0.33, "r²SCAN+rVV10": 0.35, "optB88-vdW": 0.36, "RPBE": 0.41, "range": "0.08 eV, 22% of their mean size (0.03 eV without RPBE)"}, "reaction_energy_eV": {"rev-vdW-DF2": -0.38, "r²SCAN+rVV10": -0.38, "optB88-vdW": -0.39, "RPBE": -0.4, "range": "0.02 eV, 5% of their mean size (0.01 eV without RPBE)", "signs": "agree"}, "rates": {"about": "By transition-state theory, at kT/h over the highest in free energy of the top and the two sides, with no tunnelling, diffusion or count of equivalent paths. Where two fragments meet, a constant is per site, and is to be multiplied by both coverages. The adsorbate's atoms vibrate harmonically on a rigid slab, with imaginary modes and those under 50 cm⁻¹ raised to that, which understates the entropy of what is loosely bound.", "°C": [200, 300, 400], "forward": {"rev-vdW-DF2_zero_point_change_to_the_top_eV": -0.02, "rev-vdW-DF2_prefactor_over_the_top_at_300_°C_per_s": "2.2e+12", "log10_rate_constant_per_s": {"rev-vdW-DF2": [9.1, 9.7, 10.1], "r²SCAN+rVV10": [8.9, 9.5, 9.9], "optB88-vdW": [8.8, 9.4, 9.8], "RPBE": [8.2, 9.0, 9.5], "range": [0.9, 0.7, 0.6], "range_without_RPBE": [0.3, 0.3, 0.3]}}, "backward": {"rev-vdW-DF2_zero_point_change_to_the_top_eV": -0.03, "rev-vdW-DF2_prefactor_over_the_top_at_300_°C_per_s": "2.8e+12", "log10_rate_constant_per_s": {"rev-vdW-DF2": [5.2, 6.5, 7.4], "r²SCAN+rVV10": [5.0, 6.3, 7.2], "optB88-vdW": [4.8, 6.2, 7.1], "RPBE": [4.2, 5.6, 6.6], "range": [1.0, 0.9, 0.8], "range_without_RPBE": [0.4, 0.3, 0.3]}}}, "in_rev-vdW-DF2": {"apart": {"Ta(NH3)Br*": "Ta to 2 N and 4 Ta", "TaBr*": "Ta to 2 N and 4 Ta", "NH3*": "N to 1 Ta"}, "along_the_path": {"before": {"eV_against_the_top_on_the_structures_mesh": -0.01, "parting_Ta1–N3_Å": 2.56, "bonded": "Ta to 2 N and 4 Ta; N to 1 Ta"}, "top": {"eV_against_the_top_on_the_structures_mesh": 0.0, "parting_Ta1–N3_Å": 2.66, "bonded": "Ta to 2 N and 4 Ta; N to 1 Ta"}, "after": {"eV_against_the_top_on_the_structures_mesh": -0.12, "parting_Ta1–N3_Å": 3.33, "bonded": "Ta to 2 N and 4 Ta; N to 1 Ta"}}, "at_the_top": {"bonds_to_the_slab_Å": {"Ta1–N(s)": [1.93, 2.07], "Ta1–Ta(s)": [2.76, 2.98, 3.08, 3.41], "N3–Ta(s)": [2.44]}, "own_bonds_Å": {"Ta1–Br2": 2.52, "Ta1–N3": 2.66, "N3–H4": 1.03, "N3–H5": 1.04, "N3–H6": 1.03}, "bader_charge_e": 0.79, "bader_charges_e": {"Ta1": 1.36, "Br2": -0.61, "N3": -1.18, "H4": 0.4, "H5": 0.44, "H6": 0.39}, "work_function_eV": {"clean": 4.28, "with_it": 4.08}, "d_band_centre_of_the_bonded_atoms_when_clean_eV": 0.95, "largest_move_of_a_slab_atom_Å": 0.18, "wavenumbers_cm-1": "99i 25 49 78 92 137 168 214 248 266 592 623 1227 1521 1572 3147 3307 3399", "structure_Å": "Ta1 0.00 0.00 0.98; Br2 -0.48 0.31 3.44; N3 2.41 0.68 1.89; H4 1.79 1.23 2.50; H5 3.24 1.27 1.68; H6 2.73 -0.13 2.44; Ta(s) -1.56 0.23 -1.28; Ta(s) 0.46 -2.43 -0.85; Ta(s) 0.40 2.84 -0.86; N(s) 0.52 0.80 -0.85; Ta(s) 2.59 0.14 -0.49; N(s) -1.10 -1.37 0.17"}}, "run_times": ["a search for a fragment's poses with the learned potential PET-MAD (102 atoms): 448 s on 16 vCPUs (AMD EPYC).", "a search for a step's saddles with the learned potential PET-MAD (102 atoms): 924 s on 16 vCPUs (Intel Xeon).", "rev-vdW-DF2 search for a saddle and its ends in our DFT code, with the learned potential PET-MAD choosing the steps, 2 runs (102 atoms): 1,261 to 8,537 s each on 16 vCPUs (Intel Xeon).", "rev-vdW-DF2 relaxation of a slab in our DFT code (96 atoms): 72 s on 16 vCPUs (AMD EPYC).", "rev-vdW-DF2 single point on a slab in our DFT code, with a search for lower electronic states, 3 runs (96 to 102 atoms): 51 to 1,028 s each on 16 vCPUs (AMD EPYC, Intel Xeon).", "r²SCAN+rVV10 single point on a slab in our DFT code, with a search for lower electronic states, 2 runs (96 to 102 atoms): 514 to 566 s each on 16 vCPUs (Intel Xeon).", "optB88-vdW single point on a slab in our DFT code, with a search for lower electronic states, 2 runs (96 to 102 atoms): 78 to 257 s each on 16 vCPUs (AMD EPYC, Intel Xeon).", "RPBE single point on a slab in our DFT code, with a search for lower electronic states, 2 runs (96 to 102 atoms): 153 to 263 s each on 16 vCPUs (Intel Xeon).", "searches for saddles and their ends with a learned potential, and not DFT (102 atoms): 11 s on one shared H100.", "rev-vdW-DF2 force constants of an adsorbate by finite differences in our DFT code (102 atoms): 884 s on 16 vCPUs (AMD EPYC)."]}